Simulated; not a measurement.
{"formula": "Ni3Pt2", "space_group": "I4/mmm", "property": "optical response and colour of a metal", "method": {"name": "r²SCAN", "program": "dft", "known_error": "In our tests on 21 metals, its reflectance near 633 nm missed the measured one by 4 percentage points in the median, but by 19 to 28 in copper, TiN and AuAl₂, and in an earlier test by 38 in VN."}, "notes": ["The spectrum is that of independent particles, without local fields or spin–orbit coupling. The free electrons' damping isn't calculated, but taken as 0.1 eV. The transitions between bands are smeared by 0.1 eV, and their lifetimes, which would smooth peaks and dips, are left out.", "A reflectance is a flat surface's at normal incidence, and the colour is that of its mirror reflection in daylight. They and ε are means over polarisations. The film is free-standing and has that mean ε, and the sunlight is AM1.5G. The sphere is far smaller than the wavelength, and a value for a range is a mean over photon energy.", "These are the figures of the magnetic order that is given, and can change much with that order. The plasma energy and colour can be far off if the moments are false.", "The lowest plasmon is taken as the first energy at which ε₁ rises through zero with an ε₂ under 2, or under 5 if that zero is sharp.", "The remaining notes are on the crystal's structure and ground state.", "r²SCAN can give a metal moments that are too large, or that the real one lacks, and can choose the wrong order."], "caution": "The crystal's structure or ground state is in some doubt; see the notes after the results.", "values": {"unscreened_plasma_energy_of_free_electrons_eV": 6.8, "least_unscreened_plasma_energy_over_polarisations_eV": 5.95, "polarisation_of_plasmon_and_onset": "across c", "lowest_plasmon_eV": null, "interband_onset_eV": null, "reflectance_percent": {"450 nm": 67, "550 nm": 67, "633 nm": 73, "650 nm": 74}, "permittivity_at_633_nm": {"ε1": -17, "ε2": 20}, "interband_ε2": {"0.5 eV": 87, "0.75 eV": 51, "1 eV": 44, "1.25 eV": 37, "1.5 eV": 30, "2 eV": 19, "3 eV": 11, "5 eV": 5.3}, "plasmonic_quality_−ε1/ε2_at_633_nm": 0.85, "colour_CIELAB": {"L*": 86, "a*": 2, "b*": 2, "C*": 3}, "sunlight_absorbed_by_an_opaque_piece_percent": 25, "daylight_through_a_10_nm_film_percent": 21, "width_of_hyperbolic_range_eV": 0.0, "absorption_of_a_small_sphere_in_water_um2_per_um3": {"400 to 700 nm": 14, "700 to 1350 nm": 2.7}, "mean_interband_ε2_from_800_to_2500_nm": 46}, "structure": {"cell": {"a": 2.685, "c": 17.494}, "sites": [["Ni", "2a", 0, 0, 0], ["Ni", "4e", 0, 0, 0.4118], ["Pt", "4e", 0, 0, 0.1896]], "relaxed_in": "r²SCAN", "starting_structure": "a calculated one from the Alexandria database"}, "ground_state": {"method": "r²SCAN", "program": "dft", "energy_above_hull_meV_per_atom": 92, "magnetic_order": "ferromagnetic"}, "notes_on_the_results": {"notes": ["The free electrons' plasma energy is 6.80 eV (7.2 across c and 6.0 along c). The plasmon is given for light polarised across c, where the crystal conducts best. That polarisation's ε₁ first rises through zero at 6.77 eV, but with an ε₂ of 4.0 that is too damped to count as a plasmon. With such a loss a zero counts only if its width is under a fifth of its energy, and this one's width is 2.61 eV. That polarisation has no plasmon up to 24 eV.", "For light polarised across c, the ε₂ of the transitions between bands is already over 1 at 0.3 eV, the lowest energy that is looked at, so no onset is given.", "The absorption of a small sphere of it in water has no strong, clear peak between 0.5 and 5 eV, but rises to 94 μm² per μm³ by 5 eV. The sphere's plasmon needs ε₁ near −3.5 and a small ε₂.", "From 7.65 eV to 7.74 eV, ε₁ is negative for one polarisation and positive for another. But to count as hyperbolic it has to be larger in size than ε₂ in both, and no such range is 0.05 eV wide. Within that stretch it comes nearest at 7.68 eV, where ε is −0.35 + 3.6i across c and 0.02 + 3.9i along c.", "The remaining notes are on the crystal's structure and ground state.", "Another structure of this formula, one from Alexandria in space group P-1, lies 53 meV per atom below the crystal."]}, "run_times": {"this_property": ["r²SCAN single point with independent-particle optics (5 atoms, 1,600 k-points, 95 bands, k·p interpolation between the k-points, spin-polarised): 2.9 min on 4 vCPUs (AMD EPYC)."]}}